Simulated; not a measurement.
{"formula": "Zr2N", "space_group": "I4_1/amd", "property": "plasma frequency and Fermi velocity", "method": {"name": "r²SCAN", "program": "The DFT code and BoltzTraP2 26.3.1", "known_error": "In our tests on 28 metals, its plasma frequencies missed the measured ones by 13% in the median and were mostly too high, most of all in the magnets Fe and FeSn, at 1.7 and 2.6 times the measured."}, "notes": ["BoltzTraP2 interpolated the bands from 520 irreducible k-points. The sums over the Fermi surface are at 300 K, without spin–orbit coupling. The plasma frequency is Drude's, unscreened. All electrons are taken to have one mean free path λ, which isn't calculated. Correlations that make electrons heavier are left out."], "values": {"plasma_frequency_eV": 3.17, "rms_fermi_velocity_1e5_m_per_s": 3.82, "resistivity_times_mean_free_path_1e-16_ohm_m2": 20.5, "lowest_plasma_frequency_eV": 3.14, "highest_plasma_frequency_eV": 3.23, "resistivity_times_mean_free_path_along_best_axis_1e-16_ohm_m2": 19.5, "resistivity_times_mean_free_path_along_worst_axis_1e-16_ohm_m2": 22.6}, "structure": {"origin_choice": 2, "cell": {"a": 4.522, "c": 9.634}, "sites": [["Zr", "8e", 0, 0.25, 0.1075], ["N", "4a", 0, 0.75, 0.125]], "relaxed_in": "r²SCAN", "starting_structure": "a calculated one from the Alexandria database"}, "ground_state": {"method": "r²SCAN", "program": "dft", "energy_above_hull_meV_per_atom": 5, "magnetic_order": "none"}, "notes_on_the_results": {"notes": ["The plasma frequency is 3.14 eV in the ab plane and 3.23 along c, with a root mean square of 3.17. On their own k-mesh, these sums have 0.43 states per eV and atom at the Fermi level.", "The resistivity times λ is 19.5 × 10⁻¹⁶ Ω m² in the ab plane and 22.6 along c, with a harmonic mean of 20.5.", "The remaining notes are on the crystal's structure and ground state.", "The crystal lies 5 meV per atom above another structure of this formula, one from the Materials Project in space group P4_2/mnm."]}, "run_times": {"this_property": ["r²SCAN single point with band energies, 4 runs (6 atoms, 432 k-points): from 8 s (bands at 84 k-points) to 16 s (bands at 320 k-points) on 4 vCPUs (AMD EPYC), summing to 52 s.", "r²SCAN single point with band energies (6 atoms, 432 k-points, bands at 520 k-points): 9 s on 16 vCPUs (AMD EPYC).", "BoltzTraP2, band interpolation and Boltzmann transport, 3 runs (6 atoms, 3 bands): from 4 s (84 irreducible k-points) to 5 s (520 irreducible k-points) on 4 vCPUs (Intel Xeon), summing to 13 s.", "Together these used 6.7 vCPU-minutes."]}}